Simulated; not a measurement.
{"formula": "FeSe2", "space_group": "Pa-3", "property": "self-trapping of a carrier as a small polaron", "of": {"carrier": "hole"}, "method": {"name": "r²SCAN supercell at one k-point, searched from several distortions in PBEsol, with the carrier's self-interaction avoided by taking its energy from an orbital of the distorted, neutral cell and its forces from a run with a twentieth of it", "program": "VASP 6.6.1, with our DFT code for the permittivities", "known_error": "In 34 cases in oxides and halides, of which only three were free holes, it agreed with measurement on whether a carrier traps itself."}, "notes": ["The remaining notes are on the crystal's structure and ground state.", "A real form can lie above another if it is made at high pressure or temperature. DFT can also misrank two forms, as r²SCAN puts rutile above anatase, and hcp Co above bcc."], "caution": "The crystal's structure or ground state is in some doubt; see the notes after the results.", "values": {"trapping_energy_eV": 0.0}, "structure": {"cell": {"a": 5.771}, "sites": [["Fe", "4a", 0, 0, 0], ["Se", "8c", 0.3775, 0.3775, 0.3775]], "relaxed_in": "r²SCAN", "starting_structure": "a calculated one from the Materials Project"}, "ground_state": {"method": "r²SCAN", "program": "our DFT code", "energy_above_hull_meV_per_atom": 52, "magnetic_order": "none"}, "notes_on_the_results": {"notes": ["The supercell has 48 atoms, and its images lie 10.0 Å apart. In that cell, at one mean-value k-point, away from Γ, VASP relaxed five starting distortions with PBEsol, in which none bound the hole, and then the likeliest of them with r²SCAN. In r²SCAN, at that k-point, the undistorted cell's highest filled orbital is 91% on Fe and 9% on Se, counting only what lies within spheres about the atoms.", "No self-trapped hole was found. From the likeliest starting structure it spread too far to count as localised in both functionals, even when the forces that it exerts on the atoms were artificially increased. So the trapping energy is given as 0. A large polaron, wider than the cell, isn't ruled out.", "A starting distortion around a single atom was calculated for Fe and Se. The ions of Fe are kept low-spin, and the method hasn't been tested on them.", "The remaining notes are on the crystal's structure and ground state.", "Another structure of this formula, a measured one (COD 9017436) in space group Pnnm, lies 31 meV per atom below the crystal.", "In r²SCAN, a gap as narrow as this crystal's is often half the real one, or less."]}, "run_times": {"this_property": ["Our DFT code, r²SCAN single point (12 atoms, 54 k-points): 8 s on 4 vCPUs (Intel Xeon).", "Our DFT code, r²SCAN DFPT permittivity and Born charges with their ground state (12 atoms, 54 k-points): 4.0 min on 4 vCPUs (AMD EPYC).", "Our DFT code, r²SCAN DFPT Γ-point phonons with their ground state (12 atoms, 54 k-points): 12 min on 16 vCPUs (Intel Xeon)."]}}